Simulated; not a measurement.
{"compound": "V(C5H5)2F", "formula": "C10H10FV", "g_per_mol": 200.1, "ligands_with_charges_guessed_from_their_bond_lengths": {"C5H5": "c1cc[cH-]c1, bound by 5 C", "F": "[F-], bound by 1 F"}, "crystal": "The start is a measured structure (at 150 K, Harvey et al., 2007, doi:10.1021/om070175i; COD 4073211). As it's used here, it's in P2/c and is made of molecules, with 4 C10H10FV in a primitive cell.", "method": "Plane-wave PAW DFT in VASP 6.6.1, at 520 eV, without spin–orbit coupling. rev-vdW-DF2 relaxed the crystal, with its cell and in its starting symmetry unless a mode at Γ proved clearly unstable, and the free molecule. r²SCAN-D4, r²SCAN+rVV10 and, in all but the dearest crystals, PBE0-D4 are single points on those structures. The compound is taken to stay this crystal and to evaporate whole: melting, other crystal forms, the loss of a ligand and decomposition weren't calculated, so a value doesn't show that it can be sublimed. Each molecule is in a cube that keeps it over 9 Å from its images, with a dipole correction. The crystal's k-mesh is 3×2×2 for its energies, in a primitive cell of 6.3×9.7×14.1 Å. PBE0's exact exchange is cut off at 7 Å in both phases. No larger or smaller molecule was tried in the vapour. Every method shares rev-vdW-DF2's harmonic vibrations. The crystal has no thermal expansion or disorder, which overstates the entropy of sublimation and the pressure. The gas is ideal, with one conformer and any mirror image. Above its melting point the real pressure is the liquid's, which is lower. The vibrations come from finite differences, of 0.007 Å in the gas and 0.007 Å in the crystal, in a cell of 176 atoms at one k-point, with Phonopy and no dipole–dipole correction. Imaginary modes count as real, and none as under 8 cm⁻¹. By our own approximation, each group that can turn has a weak further spring, so that its entropy tends to a free rotor's and doesn't grow without limit.", "known_errors": ["In a check against measurements, rev-vdW-DF2 met our marks for enthalpies and temperatures, but missed our mark for changes between like compounds. They're mostly halides, carbonyls, cyclopentadienyls and β-diketonates, with no amide or alkoxide. Some vibrations, single points and gases' shapes were redone after its first scores.", "On 69 measured crystals the enthalpy's mean error was 13% in rev-vdW-DF2, 13% in r²SCAN-D4, 19% in r²SCAN+rVV10 and 11% in PBE0-D4, with biases of +8%, +3%, +17% and +3%. Part of that is the measurements', as two of one compound differ by 13% on average, in the 39 that have several. In rev-vdW-DF2 the change between 92 like pairs was off by 14 kJ/mol (81% of its mean size), with the right sign in 40 of the 53 changes of 10 kJ/mol or more.", "On 29, the kelvins at which a measured pressure is reached were off by 8%, 12%, 8% and 12%, in that order of methods, and the pressures by a mean 1.0, 1.6, 1.0 and 1.7 powers of ten. For the 16 metal-organics, hypothetical packings included, log10 of the calculated pressure over the measured one averaged +1.2, +1.9, +0.1 and +2.4, and 9 M(acac)3's entropies of sublimation were 12 to 20% too high, which r²SCAN+rVV10's high enthalpies offset.", "Hypothetical packings were off by 24% in 25 enthalpies and 15% in 6 temperatures, in rev-vdW-DF2. The worst temperature, ZrBr4's, was off by -44%.", "A second DFT program, our DFT code, repeated 44 early crystals' static energies on the same structures. It differed by a mean 1.5% in r²SCAN+rVV10, but was always lower in rev-vdW-DF2: by 4 to 7% for compounds with carbon, and by up to 18% for halides.", "In small crystals, 680 eV (six tested) or finer grids (five) moved the static energies by 0.6% at most. Another 3 Å on the least vacuum and the mesh's least repeat (eleven) moved them by up to 0.3%, or 2% in SbI3. A larger cell for the vibrations moved six crystals' entropies by up to 1.6%, and their lowest optical modes by up to 7%, but in 39 whose first cell had forces of over 0.04 eV/Å it moved the entropy by up to 6%, and in 17 of those a low mode by 10 to 58%. ", "For a random 30 early molecules of over 35 atoms, a longer search of the gas's shapes, from another seed, gained at most 0.6 kJ/mol (0.3% of the static energy). "], "spin": {"net_unpaired_electrons": "2", "about": "The lowest that was found in r²SCAN, for the molecule in its starting shape. It's held in both phases, with the crystal's molecules parallel.", "others_in_kJ_per_mol_above_it": {"0": 70}}, "sublimation": [{"change": "V(C5H5)2F, crystal → V(C5H5)2F, gas", "static_energy_kJ_per_mol": {"rev-vdW-DF2": 105.9, "r²SCAN-D4": 100.0, "r²SCAN+rVV10": 113.3, "PBE0-D4": 98.5, "range": "14.8 kJ/mol, 14% of their mean size"}, "enthalpy_at_298_K_kJ_per_mol": {"rev-vdW-DF2": 99.5, "r²SCAN-D4": 93.5, "r²SCAN+rVV10": 106.9, "PBE0-D4": 92.1, "range": "14.8 kJ/mol, 15% of their mean size"}, "entropy_at_298_K_and_1_bar_J_per_mol_K": 204, "zero_point_change_kJ_per_mol": -4.2}], "vapour_pressure_over_the_crystal": {"°C": [25, 50, 100, 150], "log10_Pa": {"r²SCAN-D4": [-0.7, 0.5, 2.6, 4.1], "r²SCAN+rVV10": [-3.1, -1.6, 0.7, 2.4], "PBE0-D4": [-0.5, 0.8, 2.8, 4.3]}, "K_at_which_it_is_133_Pa_(1_Torr)": {"rev-vdW-DF2": 384, "r²SCAN-D4": 361, "r²SCAN+rVV10": 414, "PBE0-D4": 355, "range": "59 K, 16% of their mean size"}}, "parts_of_the_first_static_energy_kJ_per_mol": {"parting_the_rigid_molecules_in_rev-vdW-DF2": 108.9, "their_relaxing_in_the_gas_in_rev-vdW-DF2": -3.0, "the_D4_term_of_r²SCAN-D4": 45.3, "the_D4_term_of_PBE0-D4": 76.2}, "in_rev-vdW-DF2": {"mean_bonds_Å": {"measured": {"V–F": 1.913, "V–C": 2.291}, "relaxed_crystal": {"V–F": 1.927, "V–C": 2.286}, "gas": {"V–F": 1.881, "V–C": 2.292}}, "crystal": {"density_g_per_cm3": 1.588, "short_contacts_between_molecules_Å": {"F···H": 2.19, "C···H": 2.79, "C···C": 3.41, "V···C": 3.95}, "lowest_optical_modes_at_Γ_cm-1": "19 22 27 37 39 47 51 56 61 62 65 66", "space_group": "P2/c", "hall_symbol": "-P 2yc", "cell_Å_and_degrees": [14.148, 6.343, 9.677, 90.0, 105.373, 90.0], "fractional_sites": "V 0.0000 0.3571 0.2500; V 0.5000 0.8699 0.2500; F 0.0000 0.6610 0.2500; F 0.5000 0.1738 0.2500; C 0.8566 0.4337 0.3106; C 0.9055 0.2712 0.4027; C 0.8327 0.3599 0.1664; C 0.9121 0.0938 0.3149; C 0.8673 0.1488 0.1692; C 0.6674 0.8757 0.2979; C 0.6336 0.6644 0.2713; C 0.6424 0.9453 0.4238; C 0.5884 0.6050 0.3810; C 0.5936 0.7801 0.4754; H 0.8451 0.5938 0.3432; H 0.9347 0.2832 0.5187; H 0.7959 0.4494 0.0713; H 0.9468 0.9425 0.3491; H 0.8610 0.0470 0.0766; H 0.7041 0.9698 0.2335; H 0.6404 0.5643 0.1830; H 0.6533 0.1047 0.4669; H 0.5538 0.4529 0.3861; H 0.5643 0.7872 0.5689"}, "gas": {"V(C5H5)2F": {"search": "The learned potential OrbMol-v2 relaxed 16 shaken starts, with any groups turned, and no other isomer tried. DFT relaxed the shape that it has in the crystal's start, and the potential's lowest. They ended within 0.3 kJ/mol. One ring was then turned halfway to its next atom and it was relaxed again, which gained under 0.3 kJ/mol, if anything.", "ligand_atoms_at_bonding_distance": "V has 10 C and 1 F", "dipole_D_in_r²SCAN": 2.95, "symmetry_within_0.3_Å": {"symmetry_number": 2, "is_chiral": true}, "lowest_modes_cm-1": "19 38 149 181 240 248 282 294 334 352 397 555", "structure_Å": "V 0.199 0.059 0.021; F 1.993 0.591 0.214; C 0.574 -0.787 -2.081; C 0.818 0.611 -2.146; C -0.795 -0.967 -1.733; C -0.379 1.301 -1.838; C -1.385 0.322 -1.584; C -0.360 0.850 2.104; C 0.581 -0.196 2.296; C -1.511 0.282 1.486; C 0.033 -1.403 1.801; C -1.269 -1.109 1.299; H 1.308 -1.573 -2.239; H 1.790 1.071 -2.291; H -1.303 -1.920 -1.612; H -0.503 2.380 -1.783; H -2.420 0.523 -1.321; H -0.214 1.897 2.356; H 1.598 -0.066 2.655; H -2.418 0.816 1.213; H 0.525 -2.373 1.786; H -1.958 -1.822 0.852"}}}, "run_times": ["r²SCAN single point on a molecule, to choose its spin, in VASP, 2 runs (22 atoms): 66 to 128 s each on 16 vCPUs (AMD EPYC).", "rev-vdW-DF2 relaxation of a crystal and its cell in VASP (88 atoms): 1,408 s on 16 vCPUs (AMD EPYC).", "rev-vdW-DF2 force constants of a crystal by finite differences in VASP, 5 runs (176 atoms): 4,188 to 5,270 s each on 16 vCPUs (AMD EPYC, Intel Xeon).", "phonons and free energies from the force constants, in Phonopy (88 atoms): 3 s on 4 vCPUs (Intel Xeon).", "single points on a crystal, up to r²SCAN+rVV10, in VASP (88 atoms): 919 s on 16 vCPUs (AMD EPYC).", "single points on a crystal, up to PBE0, in VASP (88 atoms): 13,227 s on 32 vCPUs (AMD EPYC).", "rev-vdW-DF2 single point on a molecule in its crystal's shape, in VASP, 2 runs (22 atoms): 183 to 193 s each on 16 vCPUs (Intel Xeon).", "a search of a molecule's shapes, with the learned potential OrbMol-v2 (22 atoms): 41 s on 8 vCPUs (AMD EPYC).", "rev-vdW-DF2 relaxation of a molecule in VASP, 3 runs (22 atoms): 1,322 to 1,550 s each on 16 vCPUs (AMD EPYC, Intel Xeon).", "rev-vdW-DF2 force constants of a molecule by finite differences in VASP, 2 runs (22 atoms): 1,450 to 1,478 s each on 16 vCPUs (AMD EPYC, Intel Xeon).", "single points on a molecule, up to r²SCAN+rVV10, in VASP (22 atoms): 375 s on 16 vCPUs (Intel Xeon).", "single points on a molecule, up to PBE0, in VASP (22 atoms): 265 s on 16 vCPUs (Intel Xeon)."]}